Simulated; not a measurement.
{"material": "amorphous SiO₂/largely crystalline HfO₂ with an oxide layer of 75% Pm and 25% W", "family": "dipole layers between amorphous silica and largely crystalline hafnia", "design": {"dopant": "W", "codopant": "Pm", "share": 75}, "added_cations_1e14_per_cm2": {"Pm": 5.44, "W": 1.81}, "method": "Learned potentials made this structure. NEP89 quenched the two films, and PET-MAD relaxed them, and then, with every mass set to 25 u, melted the middle of the stack at 5000 K, held it at 3200 K for 4.5 ps, cooled it to 1400 K in 9 ps and then to 100 K, and relaxed it. r²SCAN in our DFT code at 500 eV (PAW, Γ point, dipole correction) then relaxed it for up to 12 steps, towards 0.12 eV/Å. Atoms tagged 0 stayed where the potentials put them, and those tagged 2 moved as one body. The undoped stacks' and crystalline oxides' values were calculated beforehand in our DFT code, with the same PAW files. A threshold shift is the vacuum step of a blank, which is the same stack with a layer of HfO₂, less this stack's. The learned potential is poor for open 4f shells, so it melted La in place of Pm, and only the DFT relaxation tells the two apart. There Pm is trivalent, with its 4f electrons held in the core, so their levels are left out of the gap.", "check_against_measurements": "This method missed its check: for six elements, differences between mean shifts were 0.32 V off, where 0.25 was allowed and predicting no change gives 0.44. That supports a large change's direction, and not its size. The other quantities are unchecked. No measured shift was compared for Pm. No measured shift was compared for W.", "limits": "There is no silicon channel, gate metal or fixed charge, and the layer was put at the interface by hand. The potentials have no explicit long-range electrostatics. PET-MAD's energies favour large dipoles more than r²SCAN's do, so it probably exaggerates differences between layers. The slab's free faces can set its gap. The melt's height is fixed by an assumed volume for each oxide, which the added thickness mostly repeats.", "note": "This is one small glass. Its step scatters from glass to glass by 0.6 to 1.2 V, depending on the layer, so only the mean of many is a prediction. A state's shares are as our DFT code divides it among the atoms, and another division would give other shares.", "caution": "Some of these results are doubtful; see the notes after them.", "zero_of_the_shifts": "The blank only adds HfO₂ to HfO₂, which should shift nothing, yet its vacuum step lies 0.26 ± 0.05 V from that of the stack with no layer, for an unknown cause. So the zero of these shifts is unsure by about that much, and those from the blank were mostly more negative than the measured ones.", "threshold_shift_of_all_cells_V": {"mean": -0.418, "standard_error": 0.075, "cells": 128, "mean_from_the_stack_with_no_layer": -0.153}, "r2SCAN": {"vacuum_step_hafnia_less_silica_eV": -2.05, "slab_gap_eV": 2.613, "highest_filled_state_shares": {"O": 0.96, "Si": 0.03, "Hf": 0.0, "W": 0.0, "Pm": 0.01}, "lowest_empty_state_shares": {"O": 0.39, "Si": 0.0, "Hf": 0.02, "W": 0.58, "Pm": 0.01}, "threshold_shift_V": 0.55, "largest_force_left_eV_per_angstrom": 0.107, "dopants": {"Pm": {"effective_coordination_number": 5.47, "oxygen_bond_angstrom": 2.369, "share_of_its_oxygens_on_Si": 0.48, "share_of_its_oxygens_on_Hf": 0.4}, "W": {"effective_coordination_number": 4.6, "oxygen_bond_angstrom": 1.846, "share_of_its_oxygens_on_Si": 0.11, "share_of_its_oxygens_on_Hf": 0.44}}, "Si_O_Si_bridges": 42, "oxygens_on_one_Si": 12, "O_O_bonds": 0}, "structure_from_the_learned_potentials": {"cell_angstrom": [10.5, 10.5, 30.0], "elements": "O Si O O O O Si O O O Si O O O Si O O Si O Si O Si O O O Si O Si Si O Si Si O O O O Si O O O O O Si O O O O O Si Si Si Si O O O O O O O O Si O O Si Si Si O O Si O Si O O Hf O Hf Hf Hf Hf O Hf O Hf Hf O O Hf O Hf O Hf O Hf O O Hf O O O Hf O Hf O O O O O O O O O O Hf O O O O O O O O O O O Hf Hf Hf O Hf O O Hf O O O O Hf O Hf O Hf O O O W Pm O O Pm O O O O O O O O O O Pm Pm O O Pm O Pm W", "tags": "01010000100110100100010101110100001000111101111011010101101111101001001111221122122112121211222211111221222112212122211112221221111212111222212111111111111111111111111", "positions_angstrom": [[2.121, 7.28, 5.371], [6.698, 8.826, 10.06], [10.264, 1.556, 8.106], [8.675, 2.519, 14.664], [2.691, 8.242, 7.86], [8.355, 8.876, 6.925], [4.831, 10.38, 6.254], [0.05, 10.174, 6.145], [0.208, 8.018, 15.615], [6.27, 8.581, 8.493], [0.687, 0.964, 6.882], [1.719, 0.369, 11.886], [1.371, 2.424, 10.075], [10.127, 7.461, 5.742], [0.649, 0.339, 13.145], [0.096, 8.623, 8.158], [5.405, 4.219, 6.521], [4.76, 5.546, 10.278], [1.073, 3.748, 7.711], [0.381, 2.865, 8.865], [3.674, 9.359, 5.676], [9.784, 4.427, 11.131], [3.021, 3.514, 5.848], [8.543, 5.339, 11.521], [0.8, 4.905, 5.387], [3.813, 3.934, 12.493], [3.24, 4.989, 13.632], [1.314, 9.224, 15.724], [0.868, 6.426, 5.954], [3.713, 4.461, 10.921], [1.425, 3.586, 6.135], [3.498, 0.993, 8.477], [4.831, 1.484, 5.78], [4.603, 10.494, 7.847], [7.125, 7.349, 10.63], [6.742, 6.724, 6.763], [9.913, 8.779, 6.695], [4.023, 2.496, 8.079], [3.382, 0.852, 10.084], [1.702, 7.393, 12.71], [7.736, 8.891, 12.954], [9.742, 3.197, 12.181], [6.857, 8.356, 7.007], [4.254, 6.996, 10.685], [5.238, 3.609, 13.196], [9.78, 3.792, 9.635], [6.087, 5.018, 11.058], [1.055, 6.288, 7.573], [0.735, 7.047, 11.488], [7.145, 6.071, 11.571], [1.317, 7.613, 8.463], [6.622, 8.041, 13.743], [0.813, 2.128, 5.732], [9.781, 10.368, 12.435], [2.126, 0.716, 7.625], [0.965, 10.248, 16.941], [10.494, 4.358, 14.495], [6.137, 9.443, 6.011], [8.132, 9.604, 10.426], [1.449, 7.496, 10.066], [2.354, 1.652, 11.088], [0.533, 5.432, 11.361], [5.065, 8.485, 13.761], [5.452, 5.758, 7.134], [8.874, 9.176, 11.812], [3.242, 7.932, 6.342], [4.287, 6.706, 6.527], [5.52, 9.518, 10.856], [4.372, 2.923, 6.536], [5.309, 5.519, 8.74], [9.997, 3.019, 13.758], [6.756, 6.481, 13.137], [7.573, 2.216, 20.115], [7.742, 6.018, 19.15], [2.57, 3.43, 22.608], [4.321, 4.844, 23.094], [4.182, 5.94, 18.778], [9.382, 3.262, 20.519], [4.32, 10.091, 23.107], [6.075, 5.956, 22.814], [6.155, 8.598, 20.433], [9.569, 3.426, 22.612], [0.82, 4.842, 23.094], [2.603, 8.332, 20.486], [4.361, 0.478, 17.193], [2.57, 0.704, 22.811], [9.642, 8.355, 20.534], [4.319, 8.717, 24.579], [0.923, 0.23, 18.916], [7.816, 3.469, 24.567], [4.183, 0.635, 19.404], [2.722, 8.418, 15.804], [9.571, 2.175, 24.196], [2.57, 8.678, 22.624], [4.317, 3.472, 24.565], [0.822, 10.09, 23.107], [9.577, 9.624, 18.848], [7.752, 4.601, 20.963], [0.809, 4.272, 20.816], [0.846, 5.792, 19.06], [10.019, 1.567, 19.688], [7.822, 4.842, 23.097], [0.82, 6.276, 24.625], [7.987, 9.889, 20.91], [4.321, 1.033, 24.624], [6.068, 3.432, 22.61], [6.068, 8.679, 22.624], [2.676, 4.562, 18.914], [3.975, 3.146, 15.996], [0.821, 1.032, 24.626], [0.823, 3.47, 24.565], [9.433, 4.505, 18.987], [2.571, 7.423, 24.203], [4.271, 4.648, 20.953], [7.826, 6.276, 24.628], [9.57, 0.699, 22.816], [6.073, 0.704, 22.814], [0.848, 7.178, 20.766], [8.833, 1.812, 17.306], [7.43, 10.324, 17.226], [0.857, 9.773, 20.828], [9.572, 5.954, 22.81], [9.569, 8.675, 22.623], [4.32, 6.277, 24.623], [5.956, 3.438, 20.449], [7.819, 10.089, 23.11], [6.071, 2.18, 24.195], [8.002, 5.919, 17.096], [2.702, 3.336, 20.505], [2.286, 1.73, 19.322], [4.383, 2.095, 20.828], [2.571, 2.18, 24.193], [4.261, 9.791, 21.012], [2.569, 5.956, 22.809], [2.73, 9.701, 18.992], [6.072, 10.337, 19.331], [8.066, 0.514, 19.123], [7.821, 1.031, 24.629], [9.572, 7.422, 24.203], [0.821, 8.717, 24.579], [6.072, 7.425, 24.205], [8.917, 10.33, 15.116], [7.816, 8.716, 24.581], [6.002, 4.916, 19.027], [5.171, 2.111, 16.701], [3.648, 8.784, 11.799], [9.83, 7.874, 11.611], [0.519, 1.779, 13.851], [1.686, 6.167, 14.95], [6.931, 7.895, 15.326], [9.624, 7.057, 18.905], [2.946, 2.546, 12.277], [4.452, 6.292, 16.825], [1.354, 9.929, 14.25], [6.151, 0.979, 15.354], [7.824, 7.338, 20.762], [4.468, 7.356, 20.279], [6.539, 7.687, 18.595], [0.705, 5.469, 17.083], [9.309, 4.172, 16.624], [4.906, 8.672, 16.417], [6.644, 3.194, 16.379], [2.423, 7.08, 18.812], [8.759, 8.212, 16.816], [5.22, 2.424, 18.528], [5.483, 4.96, 14.911], [7.975, 1.078, 15.833]]}, "structure_after_r2SCAN": {"cell_angstrom": [10.5, 10.5, 30.0], "elements": "O Si O O O O Si O O O Si O O O Si O O Si O Si O Si O O O Si O Si Si O Si Si O O O O Si O O O O O Si O O O O O Si Si Si Si O O O O O O O O Si O O Si Si Si O O Si O Si O O Hf O Hf Hf Hf Hf O Hf O Hf Hf O O Hf O Hf O Hf O Hf O O Hf O O O Hf O Hf O O O O O O O O O O Hf O O O O O O O O O O O Hf Hf Hf O Hf O O Hf O O O O Hf O Hf O Hf O O O W Pm O O Pm O O O O O O O O O O Pm Pm O O Pm O Pm W", "tags": "01010000100110100100010101110100001000111101111011010101101111101001001111221122122112121211222211111221222112212122211112221221111212111222212111111111111111111111111", "positions_angstrom": [[2.121, 7.28, 5.371], [6.654, 8.698, 10.064], [10.264, 1.556, 8.106], [8.738, 2.276, 14.414], [2.691, 8.242, 7.86], [8.355, 8.876, 6.925], [4.831, 10.38, 6.254], [0.05, 10.174, 6.145], [0.181, 7.696, 15.327], [6.27, 8.581, 8.493], [0.687, 0.964, 6.882], [1.705, 0.206, 11.689], [1.374, 2.407, 10.064], [10.127, 7.461, 5.742], [0.667, 0.123, 12.958], [0.096, 8.623, 8.158], [5.405, 4.219, 6.521], [4.761, 5.376, 10.265], [1.073, 3.748, 7.711], [0.381, 2.865, 8.865], [3.674, 9.359, 5.676], [9.764, 4.327, 11.064], [3.021, 3.514, 5.848], [8.546, 5.2, 11.604], [0.8, 4.905, 5.387], [3.87, 3.719, 12.425], [3.365, 4.811, 13.56], [1.301, 8.881, 15.408], [0.868, 6.426, 5.954], [3.75, 4.23, 10.851], [1.425, 3.586, 6.135], [3.498, 0.993, 8.477], [4.831, 1.484, 5.78], [4.603, 10.494, 7.847], [7.113, 7.193, 10.571], [6.742, 6.724, 6.763], [9.913, 8.779, 6.695], [4.023, 2.496, 8.079], [3.435, 0.84, 10.067], [1.716, 7.167, 12.67], [7.71, 8.697, 12.854], [9.808, 3.001, 11.991], [6.857, 8.356, 7.007], [4.239, 6.771, 10.812], [5.299, 3.344, 13.061], [9.722, 3.775, 9.548], [6.132, 4.816, 10.95], [1.055, 6.288, 7.573], [0.744, 6.916, 11.434], [7.127, 5.903, 11.501], [1.317, 7.613, 8.463], [6.565, 7.867, 13.614], [0.813, 2.128, 5.732], [9.76, 10.223, 12.299], [2.126, 0.716, 7.625], [0.961, 9.954, 16.578], [10.557, 4.129, 14.281], [6.137, 9.443, 6.011], [8.094, 9.465, 10.372], [1.484, 7.473, 10.064], [2.348, 1.564, 11.033], [0.529, 5.317, 11.239], [5.011, 8.328, 13.666], [5.452, 5.758, 7.134], [8.856, 9.011, 11.726], [3.242, 7.932, 6.342], [4.287, 6.706, 6.527], [5.466, 9.322, 10.896], [4.372, 2.923, 6.536], [5.309, 5.519, 8.74], [10.078, 2.783, 13.55], [6.661, 6.296, 13.056], [7.559, 1.872, 19.756], [7.707, 5.693, 18.698], [2.549, 3.073, 22.176], [4.299, 4.487, 22.662], [4.133, 5.574, 18.414], [9.348, 2.926, 20.096], [4.299, 9.734, 22.676], [6.054, 5.599, 22.382], [6.138, 8.258, 20.008], [9.548, 3.069, 22.18], [0.799, 4.485, 22.662], [2.58, 7.989, 20.064], [4.412, 0.142, 16.766], [2.549, 0.347, 22.38], [9.613, 8.008, 20.108], [4.298, 8.36, 24.147], [0.917, -0.099, 18.529], [7.795, 3.112, 24.135], [4.184, 0.292, 18.977], [2.692, 8.061, 15.538], [9.55, 1.818, 23.764], [2.548, 8.321, 22.192], [4.296, 3.115, 24.133], [0.8, 9.733, 22.676], [9.561, 9.28, 18.432], [7.727, 4.269, 20.536], [0.783, 3.925, 20.395], [0.801, 5.436, 18.677], [10.005, 1.215, 19.329], [7.801, 4.485, 22.666], [0.799, 5.919, 24.193], [7.973, 9.538, 20.502], [4.3, 0.676, 24.192], [6.046, 3.075, 22.178], [6.047, 8.322, 22.192], [2.648, 4.19, 18.498], [3.963, 2.847, 15.677], [0.8, 0.675, 24.194], [0.802, 3.114, 24.133], [9.389, 4.168, 18.563], [2.55, 7.066, 23.771], [4.247, 4.306, 20.515], [7.805, 5.919, 24.196], [9.549, 0.342, 22.384], [6.051, 0.347, 22.382], [0.804, 6.838, 20.365], [8.803, 1.585, 16.998], [7.471, 10.027, 16.869], [0.848, 9.424, 20.414], [9.55, 5.597, 22.378], [9.547, 8.318, 22.191], [4.299, 5.92, 24.191], [5.944, 3.094, 20.013], [7.798, 9.732, 22.678], [6.05, 1.823, 23.763], [7.985, 5.624, 16.641], [2.681, 2.975, 20.08], [2.279, 1.378, 18.91], [4.368, 1.754, 20.4], [2.55, 1.824, 23.762], [4.234, 9.447, 20.588], [2.548, 5.599, 22.377], [2.73, 9.346, 18.562], [6.063, 9.999, 18.939], [8.07, 0.193, 18.74], [7.8, 0.674, 24.197], [9.551, 7.065, 23.771], [0.8, 8.36, 24.147], [6.051, 7.068, 23.773], [9.066, 10.047, 14.861], [7.795, 8.359, 24.149], [5.981, 4.582, 18.598], [5.204, 1.814, 16.297], [3.607, 8.577, 11.791], [9.831, 7.721, 11.551], [0.594, 1.546, 13.704], [1.731, 5.88, 14.769], [6.881, 7.745, 15.19], [9.593, 6.728, 18.471], [2.901, 2.394, 12.284], [4.399, 5.989, 16.477], [1.409, 9.628, 13.959], [6.255, 0.727, 14.962], [7.798, 6.987, 20.332], [4.455, 7.018, 19.867], [6.526, 7.383, 18.169], [0.683, 5.113, 16.736], [9.288, 3.893, 16.264], [4.86, 8.353, 16.155], [6.612, 2.986, 16.021], [2.39, 6.714, 18.439], [8.758, 7.924, 16.488], [5.26, 2.074, 18.134], [5.52, 4.719, 14.751], [8.048, 0.778, 15.505]]}, "notes_on_the_results": {"known_limit": "Where our DFT code holds a lanthanide's 4f shell in the core, it uses pslibrary's PAW files with an added f projector. That projector was set by agreement with VASP, so a repeat in VASP isn't wholly independent. "}, "run_times": ["melt and quench of 2 cells with the learned potential PET-MAD, 64 runs (167 atoms): 3,200 to 5,192 s each on 4 vCPUs (AMD EPYC, Intel Xeon).", "r²SCAN relaxation in our DFT code, 128 runs (167 atoms): 168 to 844 s each on 16 vCPUs (AMD EPYC, Intel Xeon).", "HSE06 single point in our DFT code, 4 runs (167 atoms): 476 to 1,114 s each on 16 vCPUs (AMD EPYC, Intel Xeon)."]}